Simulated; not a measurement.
{"material": "amorphous Al₂O₃", "defect": "Ir in place of Al", "method": "These results are calculated by density functional theory, in the hybrid HSE06 unless a key names another functional. The film is modelled by 6 periodic cells, with no surface, which were chosen from 8 for a low energy and a wide gap. First the learned potential PET-MAD-S 1.6 quenched them from the melt at about 60 K/ps, with springs to keep hot anions from pairing. r²SCAN then aged each by keeping whichever of over 100 local disturbances lowered it, and r²SCAN+rVV10 relaxed it to zero stress. Plain r²SCAN then relaxed its atoms once more. Each site is a random Al atom of a cell. The film only relaxes about the defect, and isn't melted or annealed with it, so an impurity that was there during growth may be bonded otherwise. Our plane-wave PAW DFT code relaxed each charge at fixed volume and spin, first in r²SCAN (500 eV) from distorted starts and from the neighbouring charges' structures, and then in HSE06 (450 eV) from the best of those, at the k-point (¼, ¼, ¼), with Γ too for the band edges. Spin–orbit coupling and zero-point motion are left out. Charged cells have Kumagai and Oba's correction, and vertical levels that of Gake et al., both in our own code, with the film's dielectric constants from perturbation theory in r²SCAN, at Γ in one to three of its cells.", "known_error": "In our tests, mostly on vacancies, H and main-group guests in oxides and nitrides, a site's thermodynamic level in HSE06 moved by 0.05 eV in VASP at the same structures (root mean square), by 0.2 in a cell four times as large, and by 0.2 with 60% more starts, which moved a mean of six sites by 0.1. Most hardly moved, and a few by 1 eV or more. Those starts moved HSE06's vertical levels by 0.4 eV, and formation energies in both HSE06 and r²SCAN by 0.2, apart from two sites in Si₃N₄. Where we compared them, HSE06's gaps of such cells lay from about 1.5 eV under measured ones (SiO₂ and AlN) to about 1 over (Nb₂O₅), so whether a level near an edge is in a real film's gap isn't settled.", "check_against_measurements": "In HSE06, eleven vertical levels in amorphous oxides were 0.9 eV from measured absorption, photoemission and detrapping energies (root mean square), which misses our bar of 0.6, though an absorption also has the attraction that these leave out. The error in a change was 1.2 eV, against 2.1 for predicting none. HSE06's thermodynamic levels in two silicate glasses failed against redox potentials in melts: under 80% of pairs were in order, and changes were worse than predicting none. A melt compensates each charge and these cells don't, and the errors follow the defect's charge, by about 1 eV for each unit.", "definitions": "A level is the Fermi level at which two relaxed charges are equal in energy, whatever barrier lies between them. A vertical level keeps the atoms of its first charge, and has no attraction between electron and hole. Each method's edges are its own highest filled and lowest empty levels of the same cell with nothing added. They can be tail states, and they and the film's own traps can lie on the miscoordinated atoms that a fast quench leaves. U is the level at which a charge gains an electron less that at which it loses one. It is given only at sites where every carrier is on or beside the defect, and the spin on the Ir changes in both steps with no bond between anions made or broken, so its mean needn't be the difference of the mean levels. A carrier counts as spread if under about half of it lies in a sphere of 15 atoms' volume. So small a cell can't hold a shallow, hydrogen-like state. A state with no unpaired electron is spin-restricted. Each method has its own state of each charge, which is the lowest that it found, except that one with a spread carrier has to be 0.7 eV lower to count, and one with a carrier trapped elsewhere 0.5 eV. Charges that weren't tried can be lower, as the film itself can trap further carriers. A bond is any contact within 0.45 Å of the covalent radii's sum that no third atom bridges at over 80°. Formation energies have the Fermi level at the method's own valence edge, and exchange atoms with fcc Ir and fcc Al. They leave out what the glass itself gained, where undoing the defect shows a gain. If the Ir held all the change, its formal valence would be the charge plus 3. An atom's spin or share is that in its Voronoi cell.", "charges_tried": ["+2", "+1", "0", "−1", "−2"], "site": "6 of 6", "place_angstrom": [4.69, 3.72, 5.64], "bonds_of_the_Al_that_was_there_in_r2scan": "O at 1.73, O at 1.74, O at 1.75, O at 1.80 Å", "the_host_cells_atoms_by_number_of_bonds_in_r2scan": {"Al": {"4": 23, "5": 18, "6": 3}, "O": {"2": 2, "3": 60, "4": 4}}, "structure_before_relaxing_made_from_the_r2scan_host": {"lattice_angstrom": [[10.379, -0.126, -0.168], [-0.122, 10.994, 0.298], [-0.164, 0.294, 10.325]], "positions_angstrom": {"Al1": [9.37, 5.5, 9.98], "Al2": [4.65, 4.14, 8.92], "Al3": [6.24, 9.67, 0.53], "Al4": [5.31, 1.0, 8.33], "Al5": [2.15, 4.43, 6.67], "Al6": [9.16, 10.41, 7.39], "Al7": [10.15, 7.38, 1.06], "Al8": [6.72, 7.25, 6.27], "Al9": [5.57, 5.66, 3.26], "Al10": [0.75, 8.6, 6.04], "Al11": [1.83, 10.7, 7.97], "Al12": [3.55, 9.36, 9.43], "Al13": [1.16, 7.33, 8.89], "Al14": [2.05, 1.73, 5.33], "Al15": [7.47, 1.43, 6.8], "Al16": [10.28, 11.08, 3.56], "Al17": [8.65, 8.2, 3.78], "Al18": [3.04, 5.98, 4.01], "Al19": [3.95, 3.55, 1.84], "Al20": [4.0, 6.62, 7.93], "Al21": [2.92, 0.42, 2.65], "Al22": [7.67, 2.97, 0.29], "Al23": [0.22, 1.63, 0.87], "Al24": [8.01, 4.48, 5.14], "Al25": [8.55, 0.62, 9.44], "Al26": [1.61, 8.7, 3.57], "Al27": [1.1, 4.72, 2.21], "Al28": [7.91, 8.29, 9.04], "Al29": [9.87, 2.8, 3.22], "Al30": [7.86, 5.78, 2.03], "Al31": [0.35, 6.05, 4.68], "Al32": [4.38, 8.55, 2.34], "Al33": [7.7, 0.39, 2.15], "Al34": [0.78, 10.07, 10.88], "Al35": [10.03, 5.36, 7.37], "Al36": [6.99, 10.04, 4.84], "Al37": [2.98, 2.4, 10.17], "Al38": [3.97, 9.02, 6.15], "Al39": [5.11, 0.81, 4.88], "Al40": [5.52, 6.89, 0.17], "Al41": [7.06, 4.31, 7.69], "Al42": [6.58, 2.65, 3.2], "Al43": [0.52, 2.28, 8.1], "O44": [4.55, 5.19, 4.71], "O45": [7.18, 8.22, 4.81], "O46": [6.41, 8.48, 9.95], "O47": [0.77, 9.97, 4.61], "O48": [6.97, 5.53, 6.29], "O49": [1.69, 1.3, 7.05], "O50": [0.57, 3.09, 1.83], "O51": [8.92, 2.34, 10.09], "O52": [8.6, 4.95, 8.4], "O53": [5.81, 9.51, 2.21], "O54": [10.44, 4.52, 3.46], "O55": [5.61, 1.06, 6.58], "O56": [8.2, 3.13, 3.87], "O57": [7.76, 3.13, 6.46], "O58": [5.17, 9.98, 5.28], "O59": [2.89, 7.78, 8.69], "O60": [2.81, 4.63, 2.67], "O61": [3.76, 3.77, 0.11], "O62": [8.71, 7.18, 10.12], "O63": [7.9, 10.87, 6.22], "O64": [0.64, 3.85, 7.33], "O65": [8.39, 4.48, 0.94], "O66": [7.63, 10.67, 0.83], "O67": [3.2, 5.08, 7.87], "O68": [5.5, 3.97, 2.48], "O69": [1.29, 2.3, 9.73], "O70": [0.74, 8.18, -0.24], "O71": [4.92, 7.58, 6.72], "O72": [1.93, 5.6, 5.42], "O73": [5.42, 2.56, 4.56], "O74": [4.33, 7.06, 3.25], "O75": [9.32, 1.2, 2.35], "O76": [6.41, 3.8, 9.38], "O77": [3.05, 9.62, 2.83], "O78": [6.94, 1.99, 1.59], "O79": [3.31, 0.85, 4.36], "O80": [7.06, 1.18, 8.53], "O81": [4.19, 8.06, 0.6], "O82": [9.46, 1.14, 7.66], "O83": [2.98, 3.16, 5.77], "O84": [8.5, 10.0, 3.59], "O85": [2.47, 8.45, 5.41], "O86": [6.21, 6.28, 1.62], "O87": [0.34, 5.85, 1.19], "O88": [2.14, 10.47, 9.74], "O89": [10.05, 7.63, 4.68], "O90": [1.61, 6.89, 3.4], "O91": [10.93, 8.78, 1.91], "O92": [3.58, 1.74, 1.61], "O93": [5.32, 3.91, 7.24], "O94": [10.02, 11.2, 10.48], "O95": [4.12, 2.17, 8.88], "O96": [3.39, 10.0, 7.56], "O97": [0.5, 5.73, 9.14], "O98": [4.87, 10.58, 9.69], "O99": [1.16, 11.48, 2.37], "O100": [6.63, 0.63, 3.67], "O101": [5.1, 6.08, 9.18], "O102": [7.79, 7.94, 7.4], "O103": [0.53, 7.24, 7.24], "O104": [0.4, 9.88, 7.29], "O105": [7.31, 5.49, 3.72], "O106": [0.53, 1.77, 4.43], "O107": [8.49, 9.93, 8.92], "O108": [8.81, 7.24, 2.33], "O109": [9.52, 5.26, 5.68], "Ir110": [4.69, 3.72, 5.64]}}, "gap_in_hse06_ev": 5.28, "gap_in_r2scan_ev": 4.16, "levels": [{"charges": "+2/+1", "above_valence_edge_in_hse06_ev": 0.69, "below_conduction_edge_in_hse06_ev": 4.59, "above_valence_edge_in_r2scan_ev": -0.06}, {"charges": "+1/0", "above_valence_edge_in_hse06_ev": 1.97, "below_conduction_edge_in_hse06_ev": 3.31, "above_valence_edge_in_r2scan_ev": 1.28}, {"charges": "0/−1", "above_valence_edge_in_hse06_ev": 3.52, "below_conduction_edge_in_hse06_ev": 1.76, "above_valence_edge_in_r2scan_ev": 2.6}, {"charges": "−1/−2", "above_valence_edge_in_hse06_ev": 4.47, "below_conduction_edge_in_hse06_ev": 0.81, "above_valence_edge_in_r2scan_ev": 3.63}], "vertical_levels": [{"from_charge": "+2", "to_charge": "+1", "above_valence_edge_in_hse06_ev": 2.1, "below_conduction_edge_in_hse06_ev": 3.17}, {"from_charge": "+1", "to_charge": "+2", "above_valence_edge_in_hse06_ev": -0.58, "below_conduction_edge_in_hse06_ev": 5.86, "notes_on_hse06": ["Here it lies within the valence band."]}, {"from_charge": "+1", "to_charge": "0", "above_valence_edge_in_hse06_ev": 3.16, "below_conduction_edge_in_hse06_ev": 2.11}, {"from_charge": "0", "to_charge": "+1", "above_valence_edge_in_hse06_ev": 0.75, "below_conduction_edge_in_hse06_ev": 4.53}, {"from_charge": "0", "to_charge": "−1", "above_valence_edge_in_hse06_ev": 5.57, "below_conduction_edge_in_hse06_ev": -0.3, "notes_on_hse06": ["Here it lies within the conduction band."]}, {"from_charge": "−1", "to_charge": "0", "above_valence_edge_in_hse06_ev": 1.95, "below_conduction_edge_in_hse06_ev": 3.33}, {"from_charge": "−1", "to_charge": "−2", "above_valence_edge_in_hse06_ev": 5.97, "below_conduction_edge_in_hse06_ev": -0.7, "notes_on_hse06": ["Here it lies within the conduction band."]}, {"from_charge": "−2", "to_charge": "−1", "above_valence_edge_in_hse06_ev": 2.97, "below_conduction_edge_in_hse06_ev": 2.31}], "u_by_charge_in_hse06_ev": {"+1": 1.28, "0": 1.55, "−1": 0.95}, "states_in_hse06": [{"charge": "+2", "unpaired_electrons": 0, "carriers": "on or beside the defect", "lowest_of_the_charges_tried_at_fermi_levels": "below 0.69 eV", "formation_energy_in_r2scan_ev": 7.1, "correction_included_in_hse06_ev": 1.36, "bonds_of_the_added_Ir": "O at 1.81, O at 1.84, O at 1.89, O at 1.98, O at 2.13, O at 2.17 Å", "other_minima": [{"uncorrected_energy_over_this_in_hse06_ev": 0.2, "unpaired_electrons": 2}, {"uncorrected_energy_over_this_in_hse06_ev": 1.22, "unpaired_electrons": 4}], "unpaired_electrons_tried_in_either_method": [0, 2, 4], "starts": {"HSE06": 3, "r²SCAN": 21}, "largest_force_ev_per_angstrom": 0.026, "relaxed_positions_of_atoms_that_moved_over_0.15_angstrom": {"Al2": [4.84, 4.09, 9.31], "Al5": [2.09, 4.49, 6.5], "Al16": [10.43, 11.21, 3.56], "Al18": [2.88, 6.09, 3.91], "Al22": [7.81, 2.92, 0.44], "Al31": [0.17, 6.11, 4.62], "Al41": [7.2, 4.16, 7.86], "O44": [4.44, 5.38, 4.67], "O48": [6.58, 5.27, 6.24], "O54": [10.29, 4.57, 3.42], "O67": [3.51, 5.16, 7.26], "O72": [1.76, 5.62, 5.28], "O73": [5.49, 2.77, 4.77], "O74": [4.26, 7.03, 3.12], "O76": [6.56, 3.82, 9.56], "O84": [8.21, 9.95, 3.58], "O90": [1.47, 6.99, 3.33], "O93": [5.39, 3.73, 7.6], "O95": [4.26, 2.17, 9.09], "O100": [6.5, 0.76, 3.76], "O102": [7.72, 7.52, 7.52], "O109": [9.35, 5.32, 5.7], "Ir110": [4.79, 4.08, 5.94]}}, {"charge": "+1", "unpaired_electrons": 1, "carriers": "on or beside the defect", "lowest_of_the_charges_tried_at_fermi_levels": "above 0.69 eV and below 1.97 eV", "formation_energy_in_r2scan_ev": 7.04, "correction_included_in_hse06_ev": 0.46, "bonds_of_the_added_Ir": "O at 1.87, O at 1.99, O at 2.01, O at 2.02, O at 2.06, O at 2.30 Å", "atoms_with_most_spin": [{"atom": "Ir110", "spin": 0.6}, {"atom": "O93", "spin": 0.21, "from_the_added_atom_angstrom": 1.9, "bonds": "Al at 1.82, Al at 1.83, Ir at 1.87 Å"}], "other_minima": [{"uncorrected_energy_over_this_in_hse06_ev": 0.72, "unpaired_electrons": 3}], "unpaired_electrons_tried_in_either_method": [1, 3, 5], "starts": {"HSE06": 2, "r²SCAN": 15}, "largest_force_ev_per_angstrom": 0.014, "relaxed_positions_of_atoms_that_moved_over_0.15_angstrom": {"Al2": [4.63, 4.23, 9.11], "Al4": [5.22, 1.1, 8.24], "Al5": [2.32, 4.4, 6.69], "Al6": [8.86, 9.83, 7.26], "Al11": [1.69, 10.63, 7.91], "Al15": [7.81, 1.5, 6.81], "Al19": [4.03, 3.46, 2.02], "Al39": [4.97, 0.73, 4.72], "Al41": [7.06, 4.45, 7.77], "O44": [4.7, 5.07, 4.75], "O47": [0.7, 9.86, 4.53], "O48": [7.09, 5.69, 6.41], "O55": [5.24, 1.42, 6.41], "O57": [7.29, 3.2, 6.29], "O61": [3.78, 3.78, 0.28], "O68": [5.63, 4.08, 2.42], "O70": [0.62, 8.17, -0.34], "O73": [5.02, 2.39, 4.01], "O79": [3.16, 0.69, 4.36], "O80": [6.98, 1.19, 8.33], "O82": [9.38, 1.41, 7.64], "O93": [5.29, 4.17, 7.41], "O102": [7.93, 8.21, 7.38], "O104": [0.26, 9.79, 7.21], "Ir110": [5.06, 3.36, 5.74]}}, {"charge": "0", "unpaired_electrons": 0, "carriers": "on or beside the defect", "lowest_of_the_charges_tried_at_fermi_levels": "above 1.97 eV and below 3.52 eV", "formation_energy_in_r2scan_ev": 8.32, "bonds_of_the_added_Ir": "O at 1.99, O at 2.04, O at 2.08, O at 2.08, O at 2.10, O at 2.31 Å", "other_minima": [{"uncorrected_energy_over_this_in_hse06_ev": 0.39, "unpaired_electrons": 2}], "unpaired_electrons_tried_in_either_method": [0, 2, 4], "starts": {"HSE06": 2, "r²SCAN": 14}, "largest_force_ev_per_angstrom": 0.032, "relaxed_positions_of_atoms_that_moved_over_0.15_angstrom": {"Al2": [4.66, 4.22, 9.1], "Al3": [6.16, 9.78, 0.45], "Al4": [5.23, 1.12, 8.21], "Al5": [2.33, 4.41, 6.69], "Al6": [8.86, 9.84, 7.26], "Al8": [6.76, 7.39, 6.29], "Al11": [1.7, 10.63, 7.88], "Al15": [7.79, 1.53, 6.81], "Al19": [4.08, 3.42, 2.1], "Al39": [4.95, 0.78, 4.73], "Al41": [7.02, 4.48, 7.75], "O47": [0.67, 9.84, 4.51], "O48": [7.16, 5.73, 6.38], "O55": [5.25, 1.4, 6.4], "O57": [7.29, 3.22, 6.31], "O61": [3.86, 3.75, 0.32], "O67": [3.08, 5.15, 8.05], "O68": [5.67, 4.13, 2.43], "O73": [4.93, 2.38, 3.89], "O79": [3.12, 0.68, 4.38], "O80": [6.99, 1.17, 8.34], "O82": [9.38, 1.41, 7.65], "O86": [6.26, 6.47, 1.66], "O91": [11.04, 8.72, 1.79], "O93": [5.25, 4.41, 7.39], "O98": [4.82, 10.66, 9.56], "O102": [7.92, 8.24, 7.36], "O104": [0.26, 9.79, 7.19], "O105": [7.39, 5.66, 3.73], "O109": [9.56, 5.11, 5.69], "Ir110": [5.06, 3.38, 5.7]}}, {"charge": "−1", "unpaired_electrons": 1, "carriers": "on or beside the defect", "lowest_of_the_charges_tried_at_fermi_levels": "above 3.52 eV and below 4.47 eV", "formation_energy_in_r2scan_ev": 10.92, "correction_included_in_hse06_ev": 0.01, "bonds_of_the_added_Ir": "O at 1.98, O at 2.06, O at 2.12, O at 2.15, O at 2.25 Å", "atoms_with_most_spin": [{"atom": "Ir110", "spin": 0.73}], "unpaired_electrons_tried_in_either_method": [1, 3], "starts": {"HSE06": 1, "r²SCAN": 12}, "largest_force_ev_per_angstrom": 0.008, "relaxed_positions_of_atoms_that_moved_over_0.15_angstrom": {"Al3": [6.15, 9.79, 0.42], "Al4": [5.26, 1.14, 8.13], "Al5": [2.31, 4.36, 6.62], "Al6": [8.87, 9.84, 7.29], "Al11": [1.68, 10.61, 7.9], "Al15": [7.92, 1.51, 6.84], "Al19": [4.1, 3.38, 2.09], "Al39": [4.92, 0.82, 4.68], "O47": [0.65, 9.84, 4.52], "O48": [7.14, 5.69, 6.41], "O53": [5.74, 9.66, 2.12], "O55": [5.28, 1.42, 6.33], "O61": [3.9, 3.72, 0.28], "O66": [7.54, 10.77, 0.74], "O68": [5.68, 4.18, 2.4], "O73": [4.79, 2.37, 3.68], "O79": [3.08, 0.64, 4.37], "O80": [7.02, 1.15, 8.31], "O83": [2.82, 3.09, 5.59], "O86": [6.27, 6.5, 1.66], "O92": [3.51, 1.62, 1.56], "O93": [5.39, 4.14, 7.33], "O98": [4.84, 10.65, 9.49], "O102": [7.92, 8.22, 7.38], "O104": [0.26, 9.77, 7.21], "O105": [7.39, 5.67, 3.76], "O106": [0.37, 1.68, 4.46], "Ir110": [5.05, 3.39, 5.52]}}, {"charge": "−2", "unpaired_electrons": 0, "carriers": "on or beside the defect", "lowest_of_the_charges_tried_at_fermi_levels": "above 4.47 eV", "formation_energy_in_r2scan_ev": 14.55, "correction_included_in_hse06_ev": 0.46, "bonds_of_the_added_Ir": "O at 2.02, O at 2.03, O at 2.12, O at 2.21, O at 2.45, Al at 2.56, Al at 2.94 Å", "other_minima": [{"uncorrected_energy_over_this_in_hse06_ev": 1.05, "unpaired_electrons": 2}], "unpaired_electrons_tried_in_either_method": [0, 2, 4], "starts": {"HSE06": 2, "r²SCAN": 13}, "largest_force_ev_per_angstrom": 0.013, "relaxed_positions_of_atoms_that_moved_over_0.15_angstrom": {"Al4": [5.27, 1.08, 8.18], "Al5": [2.28, 4.34, 6.63], "Al19": [4.13, 3.35, 2.03], "Al39": [4.99, 0.84, 4.62], "Al42": [6.56, 2.87, 3.26], "O48": [7.08, 5.63, 6.4], "O55": [5.6, 1.37, 6.32], "O57": [7.98, 3.18, 6.6], "O61": [3.91, 3.67, 0.21], "O66": [7.53, 10.79, 0.79], "O68": [5.68, 4.21, 2.31], "O73": [4.8, 2.34, 3.54], "O79": [3.14, 0.64, 4.37], "O80": [7.01, 1.15, 8.38], "O83": [2.76, 3.08, 5.62], "O86": [6.28, 6.52, 1.66], "O92": [3.51, 1.56, 1.5], "O102": [7.79, 8.11, 7.39], "O105": [7.38, 5.63, 3.75], "O106": [0.41, 1.64, 4.43], "Ir110": [5.19, 3.32, 5.38]}}]}